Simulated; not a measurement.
{"formula": "NbIrCuAl", "space_group": "F-43m", "property": "effective masses", "method": {"name": "r²SCAN without spin–orbit coupling or phonons, as the bare bands' conductivity masses, averaged over each edge's carriers at 300 K", "program": "The DFT code and BoltzTraP2 26.3.1", "known_error": "Our tests don't cover masses that fail their checks, or that are from a gap under 0.1 eV."}, "notes": ["Carrier masses, by BoltzTraP2 on the DFT code's bands in r²SCAN without spin–orbit coupling, whose gap is 0.09 eV. They are averaged over the carriers in all of a band edge's valleys at 300 K, with one relaxation time. The figures in these notes are only a guide, and aren't given as values.", "The remaining notes are on the crystal's structure and ground state.", "In an intermetallic compound, boride, carbide or silicide of a transition metal, the gap in r²SCAN can be too wide as well as too narrow."], "caution": "Some of these results are doubtful; see the notes after them.", "structure": {"cell": {"a": 6.161}, "sites": [["Nb", "4a", 0, 0, 0], ["Ir", "4c", 0.25, 0.25, 0.25], ["Cu", "4d", 0.75, 0.75, 0.75], ["Al", "4b", 0.5, 0.5, 0.5]], "relaxed_in": "r²SCAN", "starting_structure": "a calculated one from the Open Quantum Materials Database"}, "values": {"electron_mass_mₑ": null, "hole_mass_mₑ": null}, "ground_state": {"method": "r²SCAN", "program": "dft", "energy_above_hull_meV_per_atom": 38, "magnetic_order": "none"}, "notes_on_the_results": {"notes": ["Electrons, whose edge lies at X: 0.33 mₑ in all directions. Their density-of-states mass, with all bands and valleys, is 0.69 mₑ. At the edge's own wavevector, the next band lies 0.48 eV higher. Among the states within 0.1 eV of the edge, that vertical distance falls to about 0.39 eV.", "Holes, whose edge lies at L: 1.16 mₑ in all directions. Their density-of-states mass, with all bands and valleys, is 5.18 mₑ. Two bands meet at the edge, to within 5 meV.", "With a gap under 0.1 eV the masses are unsure, since a slight error in the levels could close it, or change a light mass greatly."]}, "run_times": {"this_property": ["r²SCAN single point with band energies, 6 runs (4 atoms, 7×7×7 k-mesh): from 6 s (bands at 45 k-points) to 17 s (bands at 320 k-points) on 4 vCPUs (AMD EPYC), summing to 64 s.", "BoltzTraP2, band interpolation and Boltzmann transport (4 atoms, 4 bands, 638 irreducible k-points): 48 s on 4 vCPUs (AMD EPYC).", "Together these used 7.5 vCPU-minutes."]}}